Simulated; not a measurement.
{"formula": "Mg2VWO6", "space_group": "P1", "property": "relaxed structure and formation energy", "method": {"name": "r²SCAN+U (U = 1 eV on V and 3 eV on W)", "program": "dft", "known_error": "On oxides and halides with a U in our tests, it missed measured formation enthalpies by 0.03 eV per atom and volumes by 1% on average. Its competing phases and elements may have used one too. Put on one zero, their energies agreed within 0.13 meV per atom in nine of ten, but about one magnetic run in fifty ended in another state."}, "notes": ["A learned potential took the relaxation's first steps, and DFT finished it. No distortion of lower symmetry was looked for, except any that an order of spins or orbitals brings, so the crystal may be unstable against one.", "The values with spin–orbit coupling rest on a further run, with no atom moved and the spins started along c. All the others leave it out.", "The hull is built from a list of measured and predicted phases of these elements, in the same method. Most of those were relaxed by a learned potential and then loosely by DFT, which in a few left the potential's cell as it was.", "The energies of the metals with a U, and of O₂, F₂ and Cl₂, each have a shift that is fitted to measured formation enthalpies.", "A label such as Mg1 counts that element's sites, in the structure's order.", "The formation energy is relative to hcp Mg, V's fitted energy, W's fitted energy and O₂'s fitted energy.", "The formation energy isn't corrected for spin–orbit coupling.", "The gap in r²SCAN+U may be too narrow, but a U on Mo or W can also open a gap in a crystal that is really a metal.", "The magnetic orders were compared without spin–orbit coupling, which is strong on W, and can change which is lowest.", "r²SCAN+U can choose the wrong magnetic order, or give one to a crystal that really has none."], "caution": "Some of these results are doubtful; see the notes after them.", "values": {"formation_energy_eV_per_atom": -2.59, "energy_above_hull_meV_per_atom": 63, "band_gap_eV": 0.89, "gap_is_direct": false, "least_direct_gap_eV": 1.09, "density_g_per_cm3": 5.99, "volume_Å3_per_atom": 10.51, "magnetic_order": "ferromagnetic", "kind_of_order_is_decided_in_this_method": true, "net_moment_μB_per_formula_unit": 3.0, "band_gap_with_spin_orbit_eV": 0.92, "dimensions_of_bonding": 3, "is_polar": true, "nearest_neighbours_Å": {"W–O": 1.88, "V–O": 1.95, "Mg–O": 2.01}, "neighbours": {"Mg1 and Mg2": "6 O at 2.01 to 2.26 Å [MgO₆ octahedron, uneven bonds, angles 74 to 107°]", "V": "6 O at 1.95 to 2.13 Å [VO₆ octahedron, angles 81 to 98°]", "W": "6 O at 1.88 to 2.06 Å [WO₆ octahedron, angles 82 to 98°]", "O1, O2, O3, O4, O5 and O6": "1 V at 1.95 to 2.13 Å, 2 Mg at 2.01 to 2.26 Å and 1 W at 1.88 to 2.06 Å"}, "shortest_distances_of_other_pairs_Å": {"Mg–W": 2.85, "Mg–V": 2.88, "Mg–Mg": 3.72, "V–W": 3.73}, "lowest_mixture_of_other_formulas": [{"formula": "MgWO4", "space_group": "P2/c", "share_of_atoms": 0.5, "formation_energy_eV_per_atom": -2.603, "structure_is_from": "the Materials Project"}, {"formula": "MgV2O4", "space_group": "I4_1/a", "share_of_atoms": 0.35, "formation_energy_eV_per_atom": -2.7, "structure_is_from": "the Materials Project"}, {"formula": "MgO", "space_group": "Fm-3m", "share_of_atoms": 0.133, "formation_energy_eV_per_atom": -3.047, "structure_is_from": "the Materials Project"}, {"formula": "W", "share_of_atoms": 0.017}], "energy_above_that_mixture_meV_per_atom": 63}, "structure": {"cell": {"a": 5.094, "b": 5.126, "c": 5.463, "alpha": 62.51, "beta": 62.38, "gamma": 60.82}, "sites": [["Mg", "1a", 0, 0, 0], ["Mg", "1a", 0.4942, 0.5106, 0.5013], ["V", "1a", 0.7064, 0.7073, 0.8776], ["W", "1a", 0.205, 0.2076, 0.3819], ["O", "1a", 0.0894, 0.8222, 0.6691], ["O", "1a", 0.3187, 0.5929, 0.1675], ["O", "1a", 0.4147, 0.1024, 0.6558], ["O", "1a", 0.5873, 0.9261, 0.171], ["O", "1a", 0.816, 0.4286, 0.6691], ["O", "1a", 0.9432, 0.3134, 0.1715]], "relaxed_in": "r²SCAN+U (U = 1 eV on V and 3 eV on W)", "before_relaxation": {"source": "a calculated one from the Materials Project", "space_group": "P1", "cell": {"a": 5.176, "b": 5.205, "c": 5.551, "alpha": 62.59, "beta": 62.43, "gamma": 60.77}, "sites": [["Mg", "1a", 0, 0, 0], ["Mg", "1a", 0.4957, 0.5113, 0.4984], ["V", "1a", 0.707, 0.7096, 0.875], ["W", "1a", 0.2047, 0.2088, 0.381], ["O", "1a", 0.093, 0.8222, 0.665], ["O", "1a", 0.3183, 0.5955, 0.1637], ["O", "1a", 0.4158, 0.1048, 0.6537], ["O", "1a", 0.5897, 0.9269, 0.1668], ["O", "1a", 0.8159, 0.4289, 0.6658], ["O", "1a", 0.9411, 0.3143, 0.168]]}}, "notes_on_the_results": {"notes": ["Through its 6 O, Mg1 shares a face with 1 W, edges with 3 V, and corners with 6 Mg (Mg–O–Mg 124 to 127°) and 3 W. Through its 6 O, Mg2 shares a face with 1 V, edges with 3 W, and corners with 6 Mg (Mg–O–Mg 124 to 127°) and 3 V. Through its 6 O, V shares a face with 1 Mg, edges with 3 Mg, and corners with 3 Mg and 6 W. Through its 6 O, W shares a face with 1 Mg, edges with 3 Mg, and corners with 3 Mg and 6 V.", "Another structure of this formula, one from the Materials Project in space group R3, lies 14 meV per atom above the crystal.", "The lowest calculated mixture of competing phases rests on the fitted energy of W, with which that metal's compounds are usually off by 0.1 eV for each of its atoms, and seldom by over 0.3. Alloys and other metal-rich compounds of W are left out in r²SCAN+U, and one of them might lower the mixture.", "Occupations of the d shells' natural orbitals, out of 1 for each spin, with U = 1 eV on V and 3 eV on W: V, majority 0.98, 0.97, 0.29, 0.21, 0.18 and minority 0.22, 0.18, 0.10, 0.07 × 2; W, majority 0.96, 0.39, 0.36, 0.32, 0.30 and minority 0.36, 0.35, 0.26, 0.25, 0.20.", "The electrons with a U may settle in several states, and this is the lowest that a search found in this cell.", "The band gap is indirect, from a point near k = (−0.09, 0.34, 0.43) to the zone-boundary point k = (0.5, 0.5, 0). Both edges of the gap belong to the majority spin. The least direct gap within one spin lies at a point near k = (−0.15, 0.31, 0.34). Here k is in the reciprocal axes of the conventional cell."]}, "run_times": {"relaxation_and_ground_state": ["r²SCAN+U single point, 6 runs: from 10 s (10 atoms, 48 k-points, spin-polarised, light settings) to 98 s (20 atoms, 192 k-points, spin-polarised) on 4 vCPUs, summing to 3.1 min.", "r²SCAN+U single point, 27 runs (spin-polarised): from 13 s (10 atoms, 210 k-points, light settings) to 64 s (40 atoms, 96 k-points) on 16 vCPUs, summing to 9.7 min.", "r²SCAN+U search for the lowest filling of the orbitals, 2 runs (10 atoms, 3×3×3 k-mesh, spin-polarised, light settings): 25 s to 4.1 min each on 4 vCPUs (Intel Xeon Platinum 8259CL).", "r²SCAN+U relaxation, 3 runs (spin-polarised): from 26 s (10 atoms, 210 k-points, 10 steps) to 61 s (20 atoms, 192 k-points, 7 steps) on 16 vCPUs (AMD EPYC), summing to 2.0 min.", "r²SCAN+U relaxation (20 atoms, 48 k-points, spin-polarised, 7 steps): 6 s on one H100 GPU.", "r²SCAN+U relaxation (10 atoms, 384 k-points, spin-polarised, 2 steps): 81 s on 4 vCPUs (AMD EPYC).", "r²SCAN+U single point with band energies (10 atoms, 384 k-points, bands at 656 k-points, spin-polarised): 25 s on 16 vCPUs (AMD EPYC).", "r²SCAN+U single point with band energies, 3 runs (10 atoms, spin-polarised): from 38 s (5×5×5 k-mesh, bands at 20 k-points) to 67 s (384 k-points, bands at 61 k-points) on 4 vCPUs (Intel Xeon), summing to 2.5 min.", "r²SCAN+U+SOC single point with band energies (10 atoms, 5×5×5 k-mesh, bands at 20 k-points): 65 s on 16 vCPUs (AMD EPYC).", "Together these used 4.3 vCPU-hours and 6 s of an H100."]}}